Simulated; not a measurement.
{"formula": "BaAg2GeTe4", "space_group": "I222", "property": "electric field gradients and quadrupole couplings", "method": {"name": "r²SCAN+rVV10", "program": "dft", "known_error": "These runs use's own PAW data, which differ from the ground state's."}, "notes": ["The gradients are for atoms at rest. Vzz is the tensor's principal value of largest size. A coupling is the size of eQVzz/h, for the isotope's tabulated quadrupole moment Q (Stone, IAEA, INDC(NDS)-0833, 2021).", "Spin–orbit coupling is left out, which can move the gradients at and beside Te. In our tests it moved some heavy elements' by next to nothing, and Bi's in Bi₂Se₃ by over half.", "The remaining notes are on the crystal's structure and ground state.", "r²SCAN+rVV10 puts Cu's and Ag's filled d levels too high, so such a compound's gap is typically 0.6 to 1.1 eV too narrow, and can close."], "caution": "Some of these results are doubtful; see the notes after them.", "structure": {"cell": {"a": 7.521, "b": 7.813, "c": 8.703}, "sites": [["Ag", "4i", 0, 0, 0.3278], ["Ba", "2b", 0.5, 0, 0], ["Ge", "2d", 0, 0.5, 0], ["Te", "8k", 0.1993, 0.3043, 0.1678]], "relaxed_in": "r²SCAN+rVV10", "starting_structure": "a calculated one, made by putting other elements into a structure from the Materials Project or the Crystallography Open Database and relaxing it with the learned potential PET-OMat"}, "values": {"sites": {"Ag": {"Vzz_1e21_V_per_m2": -12.4, "asymmetry": 0.31}, "Ba": {"Vzz_1e21_V_per_m2": -2.08, "asymmetry": 0.14, "Vzz_axis": "along c", "isotope": "137Ba", "quadrupole_coupling_size_MHz": 11.9, "highest_NQR_line_MHz": 5.96}, "Ge": {"Vzz_1e21_V_per_m2": 1.49, "asymmetry": 0.5, "isotope": "73Ge", "quadrupole_coupling_size_MHz": 7.05, "highest_NQR_line_MHz": 1.15}, "Te": {"Vzz_1e21_V_per_m2": 46.9, "asymmetry": 0.69}}}, "ground_state": {"method": "r²SCAN+rVV10", "program": "dft", "energy_above_hull_meV_per_atom": 16, "magnetic_order": "none"}, "notes_on_the_results": {"notes": ["At Ag, Ge and Te, a coarser mesh of k-points may change the gradient by up to a quarter, or by 0.04 × 10²¹ V/m² where it is small."]}, "run_times": {"this_property": ["r²SCAN+rVV10 single point with electric field gradients (8 atoms, 12×12×12 k-mesh): 2.0 min on 4 vCPUs (Intel Xeon).", "r²SCAN+rVV10 single point with electric field gradients on a coarser k-mesh as a check (8 atoms, 9×9×9 k-mesh): 56 s on 4 vCPUs (Intel Xeon).", "Together these used 12 vCPU-minutes."]}}